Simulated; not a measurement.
{"formula": "Ag5Au5Ga2", "space_group": "C2/m", "property": "optical response and colour of a metal", "method": {"name": "r²SCAN", "program": "dft", "known_error": "In our tests on 21 metals, its reflectance near 633 nm missed the measured one by 4 percentage points in the median, but by 19 to 28 in copper, TiN and AuAl₂, and in an earlier test by 38 in VN."}, "notes": ["The spectrum is that of independent particles, without local fields or spin–orbit coupling. The free electrons' damping isn't calculated, but taken as 0.1 eV. The transitions between bands are smeared by 0.1 eV, and their lifetimes, which would smooth peaks and dips, are left out.", "A reflectance is a flat surface's at normal incidence, and the colour is that of its mirror reflection in daylight. They and ε are means over polarisations. The film is free-standing and has that mean ε, and the sunlight is AM1.5G. The sphere is far smaller than the wavelength, and a value for a range is a mean over photon energy.", "r²SCAN puts the filled d bands of Ag and Au too high, so any transitions from them begin too low, in a true metal by some tenths of an eV.", "The lowest plasmon is taken as the first energy at which ε₁ rises through zero with an ε₂ under 2, or under 5 if that zero is sharp."], "values": {"unscreened_plasma_energy_of_free_electrons_eV": 6.71, "least_unscreened_plasma_energy_over_polarisations_eV": 6.09, "polarisation_of_plasmon_and_onset": "in the direction in which the crystal conducts best", "lowest_plasmon_eV": null, "interband_onset_eV": null, "reflectance_percent": {"450 nm": 63, "550 nm": 77, "633 nm": 81, "650 nm": 81}, "permittivity_at_633_nm": {"ε1": -18, "ε2": 10}, "interband_ε2": {"0.5 eV": 105, "0.75 eV": 63, "1 eV": 44, "1.25 eV": 25, "1.5 eV": 17, "2 eV": 9.3, "3 eV": 6.1, "5 eV": 4.2}, "plasmonic_quality_−ε1/ε2_at_633_nm": 1.8, "colour_CIELAB": {"L*": 90, "a*": -1, "b*": 10, "C*": 10}, "sunlight_absorbed_by_an_opaque_piece_percent": 20, "daylight_through_a_10_nm_film_percent": 35, "width_of_hyperbolic_range_eV": 0.0, "absorption_of_a_small_sphere_in_water_um2_per_um3": {"400 to 700 nm": 24, "700 to 1350 nm": 2.0}, "mean_interband_ε2_from_800_to_2500_nm": 46}, "structure": {"cell": {"a": 13.792, "b": 4.579, "c": 8.059, "beta": 124.97}, "sites": [["Ag", "2a", 0, 0, 0], ["Ag", "4i", 0.0874, 0, 0.7515], ["Ag", "4i", 0.1783, 0, 0.4982], ["Au", "2d", 0, 0.5, 0.5], ["Au", "4i", 0.2561, 0, 0.2077], ["Au", "4i", 0.4318, 0, 0.7545], ["Ga", "4i", 0.3397, 0, 0.9675]], "relaxed_in": "r²SCAN", "starting_structure": "a calculated one from the Alexandria database"}, "ground_state": {"method": "r²SCAN", "program": "dft", "energy_above_hull_meV_per_atom": 44, "magnetic_order": "none"}, "notes_on_the_results": {"notes": ["The free electrons' plasma energy is 6.71 eV (7.0 along b, 7.0 at 53° from c and 6.1 at 18° from a). The plasmon is given for light polarised in the direction in which the crystal conducts best. That polarisation's ε₁ first rises through zero at 5.90 eV, but with an ε₂ of 3.8 that is too damped to count as a plasmon. With such a loss a zero counts only if its width is under a fifth of its energy, and this one's width is more than that energy. That polarisation has no plasmon up to 22 eV.", "For light polarised in the direction in which the crystal conducts best, the ε₂ of the transitions between bands is already over 1 at 0.3 eV, the lowest energy that is looked at, so no onset is given.", "The absorption of a small sphere of it in water has no strong, clear peak between 0.5 and 5 eV, but rises to 91 μm² per μm³ by 5 eV. The sphere's plasmon needs ε₁ near −3.5 and a small ε₂.", "From 6.73 eV to 7.81 eV, ε₁ is negative for one polarisation and positive for another, and that is the widest of several such stretches. But to count as hyperbolic it has to be larger in size than ε₂ in both, and no such range is 0.05 eV wide. Within that stretch it comes nearest at 7.32 eV, where ε is −0.18 + 3.3i along a and 0.31 + 3.4i along b."]}, "run_times": {"this_property": ["r²SCAN single point with independent-particle optics (12 atoms, 288 k-points, 144-point k-mesh for the optics, 173 bands, k·p interpolation between the k-points): 50 s on 16 vCPUs (AMD EPYC)."]}}